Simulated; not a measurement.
{"film": "amorphous In₂O₃", "defect": "one Cl in place of an O", "method": "Plane-wave PAW DFT in our DFT code, at the one k-point (¼, ¼, ¼) and at the film's own fixed lattice. r²SCAN found the structures, with the middle of a smooth cutoff at 330 eV in the searches and then at 540 eV. HSE06, DD-PBE0 and HISS are single points at those structures, at 510 eV. DD-PBE0 has 1/ε∞ = 0.243 of exact exchange, by the film's calculated ε∞, and HISS is a double range-separated hybrid. An even number of electrons was relaxed without spin, and then tested for a lower magnetic state in r²SCAN, but not in the hybrids. \"HSE06, relaxed\" is no single point, but has each structure converged again in HSE06. At each charge DFT relaxed starting structures about the site. Where a first round of those gave a form of the wanted sort, with an even number of electrons, a learned potential proposed more. The lowest form of that sort was taken, which needn't be the lowest in the cell. Where hops were searched, it then settled, step by step, into any lower minimum that it reaches with its charge kept, either over less than 0.2 eV or, if that minimum is no hop away, by a way no higher than its lowest hop. The film wasn't annealed about it. At +1 it's the ion Cl⁻ at the chosen O's site, or within 2.5 Å of it. At −1, r²SCAN searched for a form that traps two further electrons on metals, of which one lies within 4.2 Å of that site or of the ion. Where there is none, or the level (+1/−1) lies over the conduction edge, it's a shallow donor as far as this search shows, and any such trap is at most metastable. Its starts had the ion at or beside its site, so that form and level are for an ion that has had no time to diffuse away. Parting into a neutral vacancy and a distant ion is often lower, and is estimated apart, where both were calculated. That adds the vacancy's formation energy to that of the added ion that is its cell's lowest in r²SCAN, with no interaction or barrier. Charge 0 wasn't searched, since all three traps of one electron that we tested gave it to the band in a larger cell. A formation energy has the Fermi level at the same method's conduction edge, counts Cl from ½Cl₂ and O from ½O₂ at rest, and has Kumagai and Oba's correction for a charge's images. A level (q/q′) is the Fermi level at which those charges' lowest forms tie. Unless they say otherwise, levels are counted from the same method's conduction edge in the perfect cell, with its atoms at rest, so a positive one is in the band. The valence edge is that cell's highest filled level, and a level under it means that the holes would rather be in the band. Two charges' forms may lie at different places, and what is calculated from both then includes the energy of that move. A site that has no such form, as one that traps nothing, has no value. Two sites that lead to one form count once. Each quantity is over the sites that have it in all the methods shown, if there are at least four, and a method that lacks over a fifth of its sites isn't shown. Any groups are by the metals about the defect's anion, or for a level or a filling about the O that was taken out.", "film's_making": "The film is modelled by 7 cubic, periodic and stoichiometric cells of 180 atoms, with no surface and no hydrogen of their own. A learned potential cooled each from a melt, at 30 K/ps from 1,900 to 700 K, at no pressure. Most compositions were cooled more slowly, but those like this one then tend to crystallise. 5 more of this film's cells were dropped for beginning to crystallise. r²SCAN relaxed the cells to zero pressure, though a cube keeps a shear stress of about 1 GPa, and aged them: it put a vacancy (neutral, and +2) or a proton at each O, or a hydride beside each metal atom, relaxed, undid that and relaxed again, and kept any form that was over 0.04 eV lower with no O–O or metal–metal bond. A wider search can still find lower ones. A sputtered or ALD film isn't made so, and its structure may differ.", "known_errors": {"levels": "At 30 sites of ten such defects in three compositions, r²SCAN's search was repeated with up to twice the starts and other random shakes. Of their 55 forms, 51 kept their energy within 0.05 eV. The other four differed by 0.3 to 0.5 eV (20 to 35% of r²SCAN's mean gap), two each way, so a search can miss a lower form. The two that fell were among the five traps beside F or Cl, so the level (+1/−1) may well be too high, there by 0.15 eV. In cells four times as large, relaxed again in r²SCAN at the lower cutoff and with no new search, 55 formation energies moved by 0.13 eV, and 39 levels by 0.12 (root mean squares; both about 9% of that gap). Those of charged added O, of two holes and of two trapped electrons moved by up to 0.5. At the same structures, 16 r²SCAN levels differed in VASP by 0.04 eV, and 47 formation energies by 0.08 (root mean squares; 3 and 6% of that gap). At 15 sites this defect's formation energy at +1 was higher there, by 0.13 eV (9%) on average, for a reason that we haven't traced. From each method's conduction edge, 27 two-electron levels of added O, and of N, F or Cl in an O's place, lay on average 0.60 eV higher in r²SCAN than in the RPA with G₀W₀'s edge, and 0.42 higher in HSE06 (20 and 14% of G₀W₀'s gap). DD-PBE0's and HISS's differed from the RPA's by 2 and 4% of it (root mean squares)."}, "lab_check": {"levels": "No energy or level of this defect in an amorphous film was compared with a measurement, so those and their trends with composition are unchecked. In crystals, the enthalpies of making ZnCl₂, GaCl₃ and InCl₃ from their metals' oxides and Cl₂, with O₂ given off, were compared with measured ones, at 298 K and with r²SCAN's harmonic modes. HSE06's were 0.06 eV off for each Cl (a root mean square; 25% of these small enthalpies), within our bar of 0.2 eV, r²SCAN's 28%, DD-PBE0's 24% and HISS's 9%. HSE06's changes between metals were off by 12% of the measured changes, within our bar of 50%. None has dispersion, which would lower these open crystals, so errors may cancel there. HSE06's gap of amorphous InGaZnO₄ is 21% under measured ones, and DD-PBE0's and HISS's are 8 to 9% over."}, "density_g/cm³": 6.77, "sites": "7 in 7 cells, each an O that was chosen at random, apart from its cell's others", "of_which_are_in_a_lower_form_of_their_cell,_to_which_the_defect_led,_and_needn't_be_typical": 1, "of_which_had_their_hops_searched,_and_so_could_settle_lower": 7, "mean_gap_eV": {"r²SCAN": 1.03, "HSE06": 1.97, "DD-PBE0": 2.59, "HISS": 2.89, "HSE06, relaxed": 2.05}, "sites_with_a_form_from_r²SCAN's_search,_by_charge": {"+1": 7, "−1": 3}, "sites_with_no_trap_for_further_electrons_at_the_defect_in_r²SCAN,_which_alone_searched_them": 4, "sites_with_both_even_charges,_by_the_stablest_at_the_conduction_edge": {"r²SCAN": {"+1": 3}, "HSE06": {"+1": 3}, "DD-PBE0": {"+1": 3}, "HISS": {"+1": 3}, "HSE06, relaxed": {"+1": 3}}, "the formation energy at charge +1, in eV": {"sites": 7, "least": {"HISS": 0.7}, "most": {"r²SCAN": 1.9, "HSE06": 2.02, "DD-PBE0": 2.3, "HISS": 2.42, "HSE06, relaxed": 2.06}, "HSE06's_mean_by_the_metals": {"In3": "0.97 at 3 sites", "In4": "1.32 at 4 sites"}, "note": "At 4 of the 7 sites r²SCAN found no trap for further electrons at the defect."}, "the Fermi level at which the ion at charge +1 would take two electrons and part into a neutral vacancy and a distant ion, from the conduction edge, in eV": {"sites": 4, "mean": {"r²SCAN": 0.72, "HSE06": 0.65, "DD-PBE0": 0.37, "HISS": 0.4}, "standard_deviation": {"r²SCAN": 0.11, "HSE06": 0.12, "DD-PBE0": 0.12, "HISS": 0.13}, "least": {"r²SCAN": 0.59, "HSE06": 0.5, "DD-PBE0": 0.22, "HISS": 0.25}, "most": {"r²SCAN": 0.86, "HSE06": 0.79, "DD-PBE0": 0.51, "HISS": 0.57}, "note": "Those that have it needn't be typical. At 3 of the 4 the vacancy is shallow in r²SCAN."}, "the energy of filling the same site's vacancy from ½Cl₂, from charge 0 to +1, with electrons at the conduction edge, in eV": {"sites": 4, "mean": {"r²SCAN": -2.02, "HSE06": -1.64, "DD-PBE0": -1.37, "HISS": -1.72}, "standard_deviation": {"r²SCAN": 0.35, "HSE06": 0.31, "DD-PBE0": 0.32, "HISS": 0.34}, "least": {"r²SCAN": -2.5, "HSE06": -2.05, "DD-PBE0": -1.79, "HISS": -2.14}, "most": {"r²SCAN": -1.67, "HSE06": -1.3, "DD-PBE0": -1.03, "HISS": -1.37}, "note": "Those that have it needn't be typical."}, "the energy of filling the same site's vacancy from ½Cl₂, from charge +2 to +1, with electrons at the conduction edge, in eV": {"sites": 5, "mean": {"r²SCAN": -1.09, "HSE06": -0.99, "DD-PBE0": -1.27, "HISS": -1.69, "HSE06, relaxed": -1.03}, "standard_deviation": {"r²SCAN": 0.23, "HSE06": 0.2, "DD-PBE0": 0.2, "HISS": 0.19, "HSE06, relaxed": 0.19}, "least": {"r²SCAN": -1.41, "HSE06": -1.27, "DD-PBE0": -1.56, "HISS": -1.96, "HSE06, relaxed": -1.31}, "most": {"r²SCAN": -0.81, "HSE06": -0.72, "DD-PBE0": -1.0, "HISS": -1.46, "HSE06, relaxed": -0.77}, "note": "Those that have it needn't be typical."}}